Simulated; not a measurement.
{"formula": "V6Mo5Rh", "space_group": "Immm", "property": "orbital make-up of the electronic states", "method": {"name": "r²SCAN, with Löwdin's projections of the states", "program": "our DFT code", "known_error": "In our tests on 61 crystals, our DFT code and VASP agreed within 0.05 eV on a centre and 1 point on a share nine times in ten, but another choice of orbitals often changes a share by 10 to 60% of itself, and typically moves a centre by 0.1 eV, or by 0.3 for an early metal's d and 0.7 for a metal's p."}, "notes": ["Our DFT code projects the states on free atoms' orbitals, made orthogonal by Löwdin's method, and our own script averages over energy, so counts and shares are approximate.", "A shell's centre is the mean energy of the middle 80% of its filled states, over all its element's atoms, and its marks are the means around their 10% and 90% points. Its count includes its share of the bonds, so a formally empty shell has one too.", "Energies are from the Fermi level, and states are counted down to −12 eV, or −17 for V 3d and Mo 4d. A shell may have gaps between its marks, so its centre is a mean and needn't be a level. Weight in a distant band can pull a mark far out, and the centre too.", "Densities of states are of both spins, and are converged to about 5%, except beside narrow peaks and in dips. Those at the Fermi level are averaged over about 0.1 eV, so beside a steep edge they take in its tail.", "The rest of the states lies in shells that aren't named, such as most elements' outer s, or in no orbital, as between the atoms. Most metals' empty p shells aren't projected on, so their neighbours' counts and shares take in part of that weight."], "structure": {"cell": {"a": 4.31, "b": 6.085, "c": 12.93}, "sites": [["V", "4g", 0, 0.2461, 0], ["V", "8l", 0, 0.2519, 0.3324], ["Mo", "2b", 0, 0.5, 0.5], ["Mo", "4i", 0, 0, 0.1671], ["Mo", "4j", 0.5, 0, 0.3361], ["Rh", "2c", 0.5, 0.5, 0]], "relaxed_in": "r²SCAN", "starting_structure": "a calculated one from the Alexandria database"}, "values": {"filled_shells": {"V 3d": {"electrons_per_atom": 3.8, "centre_eV": -1.89, "lower_mark_eV": -3.9, "upper_mark_eV": -0.5}, "Mo 4d": {"electrons_per_atom": 5.4, "centre_eV": -2.33, "lower_mark_eV": -4.1, "upper_mark_eV": -0.7}, "Rh 4d": {"electrons_per_atom": 8.2, "centre_eV": -3.53, "lower_mark_eV": -4.6, "upper_mark_eV": -1.6}}, "states_at_the_fermi_level_per_eV_per_atom": 0.54, "mean_states_per_eV_per_atom_in_ranges_from_the_fermi_level": {"−1.5 to 0 eV": 1.19, "−0.3 to 0 eV": 0.62, "0 to 0.3 eV": 0.49, "0 to 1.5 eV": 0.85}, "shares_at_the_fermi_level_percent": {"V 3d": 44, "Mo 4d": 33, "Rh 4d": 6, "the rest": 17}, "states_at_the_fermi_level_per_eV_per_atom_of_its_element": {"V 3d": 0.48, "Mo 4d": 0.44, "Rh 4d": 0.36}}, "ground_state": {"method": "r²SCAN", "program": "our DFT code", "energy_above_hull_meV_per_atom": 0, "magnetic_order": "none"}, "notes_on_the_results": {"notes": ["Within 1.5 eV of the Fermi level the density of states, per eV and atom and averaged over about 0.1 eV, is highest (1.62) at −0.80 eV. It stays above half of that from −2.83 to −0.43 eV, which reaches beyond those 1.5 eV. Within 1.5 eV of the Fermi level it is lowest (0.45) at +0.30 eV."]}, "run_times": {"this_property": ["Our DFT code, r²SCAN single point with density of states (12 atoms, 9×9×9 k-mesh, 16×16×16 k-mesh for the density of states): 63 s on 16 vCPUs (AMD EPYC)."]}}